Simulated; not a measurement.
{"formula": "Sr2Mn2OSe2F2", "space_group": "I4/mmm", "property": "lattice thermal conductivity", "of": {"temperature_K": 600}, "method": {"name": "the phonons' Boltzmann equation with three-phonon, four-phonon and isotope scattering but none by spins, and wave-like tunnelling between branches, on forces from r²SCAN", "program": "The DFT code, phono3py 4.13 and FourPhonon 1.3, with our own scripts for the force constants", "known_error": "In our tests near 300 K, some in PBEsol, crystals that were too anharmonic for this method or had imaginary modes came out at 0.3 to 4 times the measured value."}, "notes": ["The crystal is taken as perfectly ordered, and any mixing of its elements on one kind of site, as in a solid solution, would usually lower the conductivity, and greatly if their masses differ widely.", "The forces are those of the antiferromagnetic state that was calculated, at 0 K. Heat that the spins carry is left out, and so is their scattering of phonons. That scattering would lower the lattice's part, above all where the spins are disordered. In our test at 300 K, MnF₂, MnO and MnTe, and NiO and Fe₂O₃ with a U, came out at 0.7 to 1.4 times their measured conductivities, but Cr₂O₃ at 3.4 times.", "Wavevectors q are in the reciprocal axes of the conventional cell.", "The remaining notes are on the crystal's structure and ground state.", "r²SCAN can choose the wrong magnetic order, or give one to a crystal that really has none."], "caution": "Some of these results are doubtful; see the notes after them.", "values": {"conductivity_W_per_m_K": null}, "structure": {"cell": {"a": 4.128, "c": 18.972}, "sites": [["Sr", "4e", 0, 0, 0.1767], ["Mn", "4c", 0, 0.5, 0], ["O", "2a", 0, 0, 0], ["Se", "4e", 0, 0, 0.4002], ["F", "4d", 0, 0.5, 0.25]], "relaxed_in": "r²SCAN", "starting_structure": "a calculated one from the Materials Cloud three-dimensional crystals database, as copied in the data set Massive Atomic Diversity"}, "ground_state": {"method": "r²SCAN", "program": "dft", "energy_above_hull_meV_per_atom": 0, "magnetic_order": "antiferromagnetic"}, "notes_on_the_results": {"notes": ["The conductivity isn't settled, since at 600 K the calculated widths of its phonons are on average 15.7% of their frequencies, counting none as over 100%, and we trust this perturbation theory only up to 8%. Without four-phonon scattering, whose calculated rates are unsure once they are so high, the mean width would be 7.6%. The fitted force constants give no imaginary phonon.", "The solution itself came to 0.92 W/(m K), as a mean over directions. That and the figures below may be far off, and count as no values. In our tests, crystals that were too anharmonic mostly came out at 0.4 to 0.9 times their measured conductivities, but CuI at 4 times. The force constants were fitted to the forces in 86 randomly displaced supercells, with Born charges found by perturbation theory with PBEsol+U, on the crystal as relaxed in that, with a U of 3.9 eV on Mn.", "By direction, the solution came to 1.10 W/(m K) in the plane of a and b, and 0.57 along c.", "The heat capacity is 2.26 MJ/(m³ K). In displacements as large as classical thermal motion's, the cubic forces are 28% of the harmonic ones. The strongest bonds set that figure, which says little of a loosely held atom. Over all the modes, most of which carry little heat, the phonons' widths are on average 15.7% of their frequencies, and would be 7.6% without four-phonon scattering. Four-phonon collisions make 32% of the scattering of those that carry the heat.", "Half of the heat is carried by phonons below 70 cm⁻¹, and nine tenths below 250, in a spectrum that reaches 485 and whose widest gap runs from 364 to 429. Half is carried by free paths of over 1.5 nm, in modes that hold 3.4% of the heat capacity. Half is carried by phonons that are faster than 2.3 km/s, and half by those that live longer than 0.77 ps. These medians follow whichever modes still carry the heat, so more scattering can raise them.", "By frequency, in steps of 50 cm⁻¹ from zero, the shares of the heat are 40, 24, 11, 5, 10 and 7%, with 4% above 300. By branch, counted from the lowest at each wavevector, the first 6 carry 18, 23, 11, 4, 4 and 5%, and the other 21 together 36%.", "These are the 8 modes with the largest shares of the heat on this mesh of 1,014 wavevectors, each with its number of equivalent wavevectors, its frequency, speed and lifetime, and their joint share: branch 2 at q = (1/13, 0, 0), ×4, 19 cm⁻¹, 3.0 km/s, 27 ps, 7.4%; branch 2 at q = (1/13, 0, 1/3), ×8, 24 cm⁻¹, 2.8 km/s, 8.5 ps, 3.6%; branch 1 at q = (1/13, 0, 1/3), ×8, 19 cm⁻¹, 2.2 km/s, 9.6 ps, 2.5%; branch 1 at q = (1/13, 1/13, 1/3), ×8, 25 cm⁻¹, 2.4 km/s, 6.2 ps, 1.7%; branch 3 at q = (1/13, 0, 1/3), ×8, 41 cm⁻¹, 4.7 km/s, 1.2 ps, 1.4%; branch 1 at q = (1/13, 0, 0), ×4, 17 cm⁻¹, 2.7 km/s, 5.7 ps, 1.3%; branch 2 at q = (2/13, 0, 1/3), ×8, 40 cm⁻¹, 2.8 km/s, 3.9 ps, 1.2%; branch 3 at q = (1/13, 0, 0), ×4, 32 cm⁻¹, 5.0 km/s, 1.5 ps, 1.2%. The modes nearest Γ also stand for the longer waves that the mesh misses, so their shares, and those of the lowest frequencies, depend on the mesh. The four-phonon rates are sampled at random, so the lifetime and share of a mode that is scattered mostly that way can be far off.", "It would be 52% higher without four-phonon scattering, the same with one isotope of each element, and 1% lower by relaxation times, which treat every collision as resisting the flow. Tunnelling between modes gives 34% of it, or 0.31 W/(m K), which is left out of the shares of the heat above. Our own correction for the longest sound waves, which phono3py's mesh samples poorly, gives 6% of the conductivity. In grains of 100 nm, whose walls scatter every phonon, it is 0.87 W/(m K), or 95% as much. Of the heat in those grains, tunnelling aside, half is carried below 82 cm⁻¹ and nine tenths below 255, and the lowest three branches carry 47%. With the bulk crystal's tunnelling, the conductivity within such a grain is 1.03 W/(m K) along a, 1.03 along b and 0.55 along c. Tunnelling isn't calculated again for the mean values without four-phonon scattering, with one isotope of each element and in grains, but is held at 0.31 W/(m K).", "By the fitted force constants, the lowest optical mode at Γ is 64 cm⁻¹, moving the atoms mostly along c, with 52% of its kinetic energy on Sr, 19% on O, 16% on Se and 12% on Mn; and the lowest mode of the waves that double the cell, at q = (1/2, 0, 1/2), is 38 cm⁻¹, with 33% of its kinetic energy on Sr, 32% on Se and 24% on O. Under 40 cm⁻¹ the fit can be off by tens of cm⁻¹, and can hide a weak instability.", "At 600 K its phonons are strongly damped. Heat then also shifts their frequencies, which is left out, and can change the value by a third or more.", "A separate calculation of its harmonic spectrum, by frozen waves, found no imaginary mode at its own wavevectors.", "The remaining notes are on the crystal's structure and ground state.", "Without a U, the gap in r²SCAN of a compound with moments on an open d shell can be several times too narrow."]}, "run_times": {"this_property": ["Drawing of randomly displaced supercells: 1 s on 4 vCPUs (AMD EPYC).", "r²SCAN single point, 90 runs (spin-polarised): from 12 s (36 atoms, 2×2×2 k-mesh) to 67 s (45 atoms, 3×3×3 k-mesh) on 16 vCPUs, summing to 36 min.", "PBEsol+U single point, 2 runs (9 atoms, spin-polarised): 11 s (64 k-points) and 22 s (243 k-points) on 4 vCPUs (AMD EPYC).", "PBEsol+U relaxation (9 atoms, 64 k-points, spin-polarised, 6 steps): 18 s on 4 vCPUs (AMD EPYC).", "PBEsol+U single point with band energies (9 atoms, 243 k-points, bands at 94 k-points, spin-polarised): 14 s on 16 vCPUs (AMD EPYC).", "PBEsol+U single point with band energies (9 atoms, 243 k-points, bands at 34 k-points, spin-polarised): 22 s on 4 vCPUs (AMD EPYC).", "PBEsol+U DFPT permittivity and Born charges with their ground state (9 atoms, 100 k-points, 240-point k-mesh for the field's response in a reduced basis, 400-point k-mesh for the sum of the electric susceptibility, spin-polarised): 6.8 min on 16 vCPUs (Intel Xeon).", "phono3py and FourPhonon, phonon Boltzmann transport with three-phonon scattering and randomly sampled four-phonon processes, after a fit of force constants to given forces (9 atoms, 1,014 three-phonon q-points): 2.8 min on 16 vCPUs (AMD EPYC).", "Together these used 12 vCPU-hours."]}}